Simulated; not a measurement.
{"material": "amorphous Ti₀.₆Si₀.₄O₁.₇₁N₀.₁₉ on 4H-SiC", "family": "amorphous insulators on GaN and silicon carbide", "design": {"channel": "4H-SiC", "host": "Ti", "guest": "Si", "share": 0.4, "nitrogen": 0.1}, "what": "one periodic stack of amorphous Ti₀.₆Si₀.₄O₁.₇₁N₀.₁₉ and 4H-SiC(0001), with two interfaces", "formula": "Ti21C120H24N8O70Si134", "method": "Quenched from the melt with the learned potential PET-MAD, and partly relaxed in r²SCAN with the channel's inner planes held. The barriers use this stack's line-up, HSE06 edges for the channel, and dielectric-dependent PBE0 edges for the vibrating glass. The channel is two mirrored halves, whose backs are capped with hydrogen and face each other across a gap.", "check_against_measurements": {"summary": "Barriers for holes were compared with 18 photoemission values from three groups, mostly of simple oxides on GaN. A change of insulator within one group's values was 0.63 eV off, against 1.03 eV for predicting no change, but among the metal oxides alone it was hardly better than predicting no change. Barriers for electrons failed the same check (1.6 eV off, no better than no change), and oxynitrides, the interface's own dipole and the other properties are unchecked.", "properties": {"barrier for holes": {"bar": "missed, with an error in a change of 0.63 eV, where 0.5 was allowed and predicting no change gives 1.03", "least_change_taken_as_resolved": "0.65 eV"}}, "failed": {"barrier for electrons": "an error in a change of 1.63 eV, against a bar of 0.50 and 1.60 for predicting no change"}}, "known_limit": "Against 12 measured cases on GaN and SiC, ten of this method's conduction edges were within about 0.8 eV, as often high as low. MgO's was about 3 eV too low, and that of an oxide of Al and Ti 1.5 eV too high. So a change in the barrier for electrons between insulators was no better than predicting none.", "caveats": ["By our own rule, a cell is partly crystallised if its cations' strongest Bragg peak is over half a perfect crystal's. Glassy ones have 0.15 to 0.4 of it, and some lie between.", "The hybrid's gaps of these glasses can miss those of real films by about 2 eV either way. Silica's is 9.9 eV against a measured 8.9 (Afanas'ev and Stesmans, 2000), and MgO's barriers on GaN are 2.3 eV for holes and 0.1 for electrons, against a measured 1.2 and 2.8 (Supardan and colleagues, 2019)."], "quench_ps": 13.8, "partly_crystallised": false, "strongest_bragg_peak_of_the_cations": 0.218, "barriers_ev": {"electrons": -0.245, "holes": 2.354}, "r2scan_gap_at_one_k_point_ev": 1.11, "largest_force_left_ev_angstrom": 0.082, "structure_from_learned_potential": {"lattice_angstrom": [[9.228, 5.328, 0.0], [-9.228, 5.328, 0.0], [0.0, 0.0, 44.516]], "sites_fractional": [["Si", 0.9995, 0.5047, 0.6159], ["Si", 0.1638, 0.8323, 0.6163], ["Si", 0.9974, 0.9975, 0.6171], ["Si", 0.1706, 0.3339, 0.6183], ["Si", 0.3318, 0.6673, 0.616], ["Si", 0.3337, 0.1721, 0.6176], ["Si", 0.5036, 0.5045, 0.6149], ["Si", 0.6657, 0.8317, 0.6164], ["Si", 0.5012, 0.0048, 0.6153], ["Si", 0.6672, 0.3369, 0.6126], ["Si", 0.8323, 0.6672, 0.6137], ["Si", 0.8293, 0.1696, 0.6167], ["C", 0.1674, 0.6683, 0.6012], ["C", 0.3319, 0.0028, 0.6032], ["C", 0.165, 0.1662, 0.6028], ["C", 0.3334, 0.5004, 0.6023], ["C", 0.5001, 0.8353, 0.6026], ["C", 0.4981, 0.3353, 0.6012], ["C", 0.6669, 0.6693, 0.6], ["C", 0.8319, 0.0019, 0.6033], ["C", 0.6667, 0.1683, 0.5996], ["C", 0.8341, 0.502, 0.5999], ["C", 0.9997, 0.835, 0.601], ["C", 0.002, 0.335, 0.6041], ["Si", 0.1667, 0.667, 0.5592], ["Si", 0.3328, 0.0008, 0.5598], ["Si", 0.1663, 0.1665, 0.5599], ["Si", 0.3329, 0.4997, 0.5595], ["Si", 0.5001, 0.8336, 0.5595], ["Si", 0.499, 0.3334, 0.5589], ["Si", 0.6666, 0.6672, 0.5585], ["Si", 0.833, 0.0003, 0.5598], ["Si", 0.6669, 0.1666, 0.5584], ["Si", 0.8338, 0.5005, 0.5584], ["Si", 0.0002, 0.834, 0.559], ["Si", 0.0006, 0.3335, 0.5602], ["C", 0.1667, 0.5, 0.545], ["C", 0.3333, 0.8333, 0.545], ["C", 0.1667, 1.0, 0.545], ["C", 0.3333, 0.3333, 0.545], ["C", 0.5, 0.6667, 0.545], ["C", 0.5, 0.1667, 0.545], ["C", 0.6667, 0.5, 0.545], ["C", 0.8333, 0.8333, 0.545], ["C", 0.6667, 1.0, 0.545], ["C", 0.8333, 0.3333, 0.545], ["C", 0.0, 0.6667, 0.545], ["C", 0.0, 0.1667, 0.545], ["Si", 0.1667, 0.5, 0.5025], ["Si", 0.3333, 0.8333, 0.5025], ["Si", 0.1667, 1.0, 0.5025], ["Si", 0.3333, 0.3333, 0.5025], ["Si", 0.5, 0.6667, 0.5025], ["Si", 0.5, 0.1667, 0.5025], ["Si", 0.6667, 0.5, 0.5025], ["Si", 0.8333, 0.8333, 0.5025], ["Si", 0.6667, 1.0, 0.5025], ["Si", 0.8333, 0.3333, 0.5025], ["Si", 0.0, 0.6667, 0.5025], ["Si", 0.0, 0.1667, 0.5025], ["C", 0.1667, 0.6667, 0.4883], ["C", 0.3333, 0.0, 0.4883], ["C", 0.1667, 0.1667, 0.4883], ["C", 0.3333, 0.5, 0.4883], ["C", 0.5, 0.8333, 0.4883], ["C", 0.5, 0.3333, 0.4883], ["C", 0.6667, 0.6667, 0.4883], ["C", 0.8333, 0.0, 0.4883], ["C", 0.6667, 0.1667, 0.4883], ["C", 0.8333, 0.5, 0.4883], ["C", 0.0, 0.8333, 0.4883], ["C", 0.0, 0.3333, 0.4883], ["Si", 0.1667, 0.6667, 0.4459], ["Si", 0.3333, 0.0, 0.4459], ["Si", 0.1667, 0.1667, 0.4459], ["Si", 0.3333, 0.5, 0.4459], ["Si", 0.5, 0.8333, 0.4459], ["Si", 0.5, 0.3333, 0.4459], ["Si", 0.6667, 0.6667, 0.4459], ["Si", 0.8333, 0.0, 0.4459], ["Si", 0.6667, 0.1667, 0.4459], ["Si", 0.8333, 0.5, 0.4459], ["Si", 0.0, 0.8333, 0.4459], ["Si", 0.0, 0.3333, 0.4459], ["C", 1.0, 0.5, 0.4319], ["C", 0.1667, 0.8333, 0.4319], ["C", 0.0, 0.0, 0.4319], ["C", 0.1667, 0.3333, 0.4319], ["C", 0.3333, 0.6667, 0.4319], ["C", 0.3333, 0.1667, 0.4319], ["C", 0.5, 0.5, 0.4319], ["C", 0.6667, 0.8333, 0.4319], ["C", 0.5, 1.0, 0.4319], ["C", 0.6667, 0.3333, 0.4319], ["C", 0.8333, 0.6667, 0.4319], ["C", 0.8333, 0.1667, 0.4319], ["Si", 1.0, 0.5, 0.3894], ["Si", 0.1667, 0.8333, 0.3894], ["Si", 0.0, 0.0, 0.3894], ["Si", 0.1667, 0.3333, 0.3894], ["Si", 0.3333, 0.6667, 0.3894], ["Si", 0.3333, 0.1667, 0.3894], ["Si", 0.5, 0.5, 0.3894], ["Si", 0.6667, 0.8333, 0.3894], ["Si", 0.5, 1.0, 0.3894], ["Si", 0.6667, 0.3333, 0.3894], ["Si", 0.8333, 0.6667, 0.3894], ["Si", 0.8333, 0.1667, 0.3894], ["C", 0.1667, 0.6667, 0.3752], ["C", 0.3333, 0.0, 0.3752], ["C", 0.1667, 0.1667, 0.3752], ["C", 0.3333, 0.5, 0.3752], ["C", 0.5, 0.8333, 0.3752], ["C", 0.5, 0.3333, 0.3752], ["C", 0.6667, 0.6667, 0.3752], ["C", 0.8333, 0.0, 0.3752], ["C", 0.6667, 0.1667, 0.3752], ["C", 0.8333, 0.5, 0.3752], ["C", 0.0, 0.8333, 0.3752], ["C", 0.0, 0.3333, 0.3752], ["H", 0.1667, 0.6667, 0.3512], ["H", 0.3333, 0.0, 0.3512], ["H", 0.1667, 0.1667, 0.3512], ["H", 0.3333, 0.5, 0.3512], ["H", 0.5, 0.8333, 0.3512], ["H", 0.5, 0.3333, 0.3512], ["H", 0.6667, 0.6667, 0.3512], ["H", 0.8333, 0.0, 0.3512], ["H", 0.6667, 0.1667, 0.3512], ["H", 0.8333, 0.5, 0.3512], ["H", 0.0, 0.8333, 0.3512], ["H", 0.0, 0.3333, 0.3512], ["Si", 0.9988, 0.5005, 0.9995], ["Si", 0.1648, 0.8362, 0.001], ["Si", 0.9961, 0.0031, 0.0001], ["Si", 0.1648, 0.3341, 0.0016], ["Si", 0.3388, 0.6704, 0.9989], ["Si", 0.3306, 0.1678, 0.9998], ["Si", 0.4966, 0.4985, 1.0], ["Si", 0.6672, 0.8382, 0.9985], ["Si", 0.4954, 0.0025, 0.0006], ["Si", 0.6663, 0.3331, 0.9998], ["Si", 0.8269, 0.6646, 0.0001], ["Si", 0.8315, 0.1714, 1.0], ["C", 0.1679, 0.668, 0.0124], ["C", 0.3306, 0.0025, 0.0154], ["C", 0.1645, 0.1666, 0.0144], ["C", 0.3325, 0.502, 0.0142], ["C", 0.5012, 0.8373, 0.0135], ["C", 0.4994, 0.3336, 0.0137], ["C", 0.662, 0.668, 0.0135], ["C", 0.8309, 0.0031, 0.0139], ["C", 0.6638, 0.1666, 0.0144], ["C", 0.8325, 0.501, 0.0141], ["C", 0.9955, 0.8335, 0.0134], ["C", 0.9992, 0.3353, 0.0144], ["Si", 0.1671, 0.6667, 0.056], ["Si", 0.3331, 0.0009, 0.057], ["Si", 0.1663, 0.1663, 0.0567], ["Si", 0.3335, 0.5008, 0.0566], ["Si", 0.5005, 0.8341, 0.0562], ["Si", 0.5, 0.3333, 0.0564], ["Si", 0.6656, 0.6669, 0.0562], ["Si", 0.8326, 0.0005, 0.0564], ["Si", 0.6661, 0.1665, 0.0566], ["Si", 0.8332, 0.5001, 0.0564], ["Si", 0.999, 0.8334, 0.0563], ["Si", 0.9997, 0.3336, 0.0567], ["C", 0.1667, 0.5, 0.0706], ["C", 0.3333, 0.8333, 0.0706], ["C", 0.1667, 1.0, 0.0706], ["C", 0.3333, 0.3333, 0.0706], ["C", 0.5, 0.6667, 0.0706], ["C", 0.5, 0.1667, 0.0706], ["C", 0.6667, 0.5, 0.0706], ["C", 0.8333, 0.8333, 0.0706], ["C", 0.6667, 1.0, 0.0706], ["C", 0.8333, 0.3333, 0.0706], ["C", 0.0, 0.6667, 0.0706], ["C", 0.0, 0.1667, 0.0706], ["Si", 0.1667, 0.5, 0.1131], ["Si", 0.3333, 0.8333, 0.1131], ["Si", 0.1667, 1.0, 0.1131], ["Si", 0.3333, 0.3333, 0.1131], ["Si", 0.5, 0.6667, 0.1131], ["Si", 0.5, 0.1667, 0.1131], ["Si", 0.6667, 0.5, 0.1131], ["Si", 0.8333, 0.8333, 0.1131], ["Si", 0.6667, 1.0, 0.1131], ["Si", 0.8333, 0.3333, 0.1131], ["Si", 0.0, 0.6667, 0.1131], ["Si", 0.0, 0.1667, 0.1131], ["C", 0.1667, 0.6667, 0.1273], ["C", 0.3333, 0.0, 0.1273], ["C", 0.1667, 0.1667, 0.1273], ["C", 0.3333, 0.5, 0.1273], ["C", 0.5, 0.8333, 0.1273], ["C", 0.5, 0.3333, 0.1273], ["C", 0.6667, 0.6667, 0.1273], ["C", 0.8333, 0.0, 0.1273], ["C", 0.6667, 0.1667, 0.1273], ["C", 0.8333, 0.5, 0.1273], ["C", 0.0, 0.8333, 0.1273], ["C", 0.0, 0.3333, 0.1273], ["Si", 0.1667, 0.6667, 0.1697], ["Si", 0.3333, 0.0, 0.1697], ["Si", 0.1667, 0.1667, 0.1697], ["Si", 0.3333, 0.5, 0.1697], ["Si", 0.5, 0.8333, 0.1697], ["Si", 0.5, 0.3333, 0.1697], ["Si", 0.6667, 0.6667, 0.1697], ["Si", 0.8333, 0.0, 0.1697], ["Si", 0.6667, 0.1667, 0.1697], ["Si", 0.8333, 0.5, 0.1697], ["Si", 0.0, 0.8333, 0.1697], ["Si", 0.0, 0.3333, 0.1697], ["C", 1.0, 0.5, 0.1837], ["C", 0.1667, 0.8333, 0.1837], ["C", 0.0, 0.0, 0.1837], ["C", 0.1667, 0.3333, 0.1837], ["C", 0.3333, 0.6667, 0.1837], ["C", 0.3333, 0.1667, 0.1837], ["C", 0.5, 0.5, 0.1837], ["C", 0.6667, 0.8333, 0.1837], ["C", 0.5, 1.0, 0.1837], ["C", 0.6667, 0.3333, 0.1837], ["C", 0.8333, 0.6667, 0.1837], ["C", 0.8333, 0.1667, 0.1837], ["Si", 1.0, 0.5, 0.2262], ["Si", 0.1667, 0.8333, 0.2262], ["Si", 0.0, 0.0, 0.2262], ["Si", 0.1667, 0.3333, 0.2262], ["Si", 0.3333, 0.6667, 0.2262], ["Si", 0.3333, 0.1667, 0.2262], ["Si", 0.5, 0.5, 0.2262], ["Si", 0.6667, 0.8333, 0.2262], ["Si", 0.5, 1.0, 0.2262], ["Si", 0.6667, 0.3333, 0.2262], ["Si", 0.8333, 0.6667, 0.2262], ["Si", 0.8333, 0.1667, 0.2262], ["C", 0.1667, 0.6667, 0.2404], ["C", 0.3333, 0.0, 0.2404], ["C", 0.1667, 0.1667, 0.2404], ["C", 0.3333, 0.5, 0.2404], ["C", 0.5, 0.8333, 0.2404], ["C", 0.5, 0.3333, 0.2404], ["C", 0.6667, 0.6667, 0.2404], ["C", 0.8333, 0.0, 0.2404], ["C", 0.6667, 0.1667, 0.2404], ["C", 0.8333, 0.5, 0.2404], ["C", 0.0, 0.8333, 0.2404], ["C", 0.0, 0.3333, 0.2404], ["H", 0.1667, 0.6667, 0.2644], ["H", 0.3333, 0.0, 0.2644], ["H", 0.1667, 0.1667, 0.2644], ["H", 0.3333, 0.5, 0.2644], ["H", 0.5, 0.8333, 0.2644], ["H", 0.5, 0.3333, 0.2644], ["H", 0.6667, 0.6667, 0.2644], ["H", 0.8333, 0.0, 0.2644], ["H", 0.6667, 0.1667, 0.2644], ["H", 0.8333, 0.5, 0.2644], ["H", 0.0, 0.8333, 0.2644], ["H", 0.0, 0.3333, 0.2644], ["O", 0.1761, 0.3309, 0.9648], ["O", 0.5821, 0.2962, 0.8747], ["Ti", 0.558, 0.1908, 0.8389], ["Si", 0.9916, 0.9855, 0.7812], ["O", 0.631, 0.239, 0.7572], ["N", 0.4182, 0.2864, 0.7775], ["Ti", 0.5097, 0.5366, 0.7266], ["O", 0.9555, 0.8543, 0.7594], ["Ti", 0.8846, 0.6768, 0.7378], ["Si", 0.9965, 0.9788, 0.6903], ["Si", 0.3054, 0.7533, 0.7957], ["O", 0.9367, 0.1276, 0.8626], ["Ti", 0.996, 0.4665, 0.7354], ["O", 0.38, 0.3839, 0.7029], ["O", 0.5459, 0.92, 0.9042], ["N", 0.6787, 0.8487, 0.959], ["O", 0.6791, 0.3286, 0.9632], ["O", 0.6324, 0.6271, 0.8188], ["O", 0.9874, 0.4865, 0.9627], ["O", 0.3084, 0.9628, 0.9152], ["O", 0.3372, 0.187, 0.8354], ["Ti", 0.7654, 0.4289, 0.8802], ["O", 0.3365, 0.1953, 0.6545], ["O", 0.1396, 0.5363, 0.707], ["Si", 0.2846, 0.5121, 0.884], ["Si", 0.4683, 0.1583, 0.7708], ["Si", 0.2828, 0.2209, 0.8034], ["O", 0.9811, 0.0102, 0.9634], ["O", 0.3689, 0.0378, 0.746], ["O", 0.8334, 0.2993, 0.8983], ["O", 0.6901, 0.5408, 0.7549], ["N", 0.5913, 0.9869, 0.7305], ["O", 0.4771, 0.477, 0.9629], ["Ti", 0.5926, 0.4648, 0.79], ["Ti", 0.3182, 0.3322, 0.9433], ["Si", 0.0617, 0.2931, 0.7865], ["O", 0.526, 0.5233, 0.6516], ["O", 0.3312, 0.6655, 0.6525], ["O", 0.6955, 0.8349, 0.7605], ["Ti", 0.3077, 0.6719, 0.6926], ["O", 0.6354, 0.2109, 0.6983], ["Si", 0.6575, 0.1842, 0.6641], ["N", 0.716, 0.8602, 0.8642], ["O", 0.6645, 0.8052, 0.6533], ["O", 0.4697, 0.8001, 0.8075], ["O", 0.7402, 0.599, 0.8768], ["O", 0.9986, 0.1339, 0.7699], ["N", 0.82, 0.6626, 0.6521], ["Ti", 0.755, 0.6447, 0.9242], ["O", 0.8783, 0.8342, 0.9183], ["O", 0.801, 0.1742, 0.6534], ["O", 0.2122, 0.8215, 0.8113], ["Ti", 0.6141, 0.6549, 0.8629], ["O", 0.1918, 0.3313, 0.6553], ["O", 0.2839, 0.3928, 0.9074], ["O", 0.1579, 0.0474, 0.7964], ["O", 0.1436, 0.1309, 0.6984], ["O", 0.8329, 0.195, 0.9636], ["Ti", 0.6736, 0.8618, 0.7214], ["O", 0.8027, 0.6539, 0.9639], ["Ti", 0.9782, 0.6698, 0.6729], ["O", 0.2055, 0.3162, 0.805], ["O", 0.4613, 0.079, 0.8026], ["N", 0.1251, 0.4549, 0.8649], ["O", 0.1432, 0.816, 0.6524], ["Ti", 0.2385, 0.9744, 0.8349], ["Si", 0.2666, 0.2637, 0.6782], ["O", 0.0953, 0.4153, 0.7622], ["O", 0.9921, 0.5248, 0.6517], ["O", 0.5204, 0.0322, 0.6517], ["Ti", 0.3466, 0.8608, 0.8888], ["Ti", 0.1034, 0.5973, 0.8426], ["O", 0.9536, 0.2889, 0.813], ["O", 0.3261, 0.7822, 0.7601], ["O", 0.1804, 0.8598, 0.9646], ["O", 0.6651, 0.3259, 0.6489], ["Si", 0.8454, 0.9409, 0.9401], ["O", 0.8588, 0.2734, 0.7308], ["O", 0.4754, 0.5661, 0.7707], ["O", 0.1754, 0.7461, 0.8692], ["O", 0.4175, 0.553, 0.8606], ["O", 0.9927, 0.8293, 0.7013], ["O", 0.3728, 0.6827, 0.9624], ["O", 0.0727, 0.9323, 0.8543], ["O", 0.6407, 0.3631, 0.8163], ["Ti", 0.5088, 0.7558, 0.932], ["O", 0.7037, 0.1501, 0.8514], ["O", 0.4678, 0.0022, 0.9639], ["O", 0.8333, 0.0478, 0.9162], ["O", 0.8534, 0.9739, 0.7056], ["O", 0.2028, 0.5918, 0.8091], ["Si", 0.3221, 0.0022, 0.9504], ["O", 0.9026, 0.4726, 0.8482], ["Ti", 0.7243, 0.028, 0.8831], ["Ti", 0.912, 0.954, 0.85], ["Si", 0.6714, 0.6617, 0.6668], ["O", 0.3335, 0.6689, 0.9017], ["O", 0.4018, 0.9976, 0.858], ["Si", 0.4045, 0.9127, 0.7351], ["O", 0.8975, 0.5561, 0.7076], ["O", 0.975, 0.6033, 0.7594], ["O", 0.9892, 0.9886, 0.6536], ["O", 0.3238, 0.8422, 0.7037], ["O", 0.5823, 0.6524, 0.9116], ["O", 0.4581, 0.6829, 0.7165], ["O", 0.8099, 0.5029, 0.9191], ["Si", 0.6856, 0.1753, 0.7299], ["Ti", 0.5807, 0.7312, 0.7915], ["N", 0.6749, 0.665, 0.7051], ["Ti", 0.8346, 0.3449, 0.9412], ["Ti", 0.9363, 0.301, 0.8533], ["N", 0.3244, 0.1599, 0.96], ["O", 0.8802, 0.9314, 0.8101]]}, "structure_after_r2scan": {"lattice_angstrom": [[9.228, 5.328, 0.0], [-9.228, 5.328, 0.0], [0.0, 0.0, 44.516]], "sites_fractional": [["Si", 0.9985, 0.5016, 0.6159], ["Si", 0.1625, 0.8287, 0.6163], ["Si", 0.997, 0.9948, 0.6166], ["Si", 0.1679, 0.3302, 0.6173], ["Si", 0.3317, 0.6654, 0.615], ["Si", 0.3322, 0.1688, 0.6168], ["Si", 0.502, 0.5011, 0.6144], ["Si", 0.6653, 0.8288, 0.6163], ["Si", 0.5007, 0.0019, 0.6154], ["Si", 0.6655, 0.3332, 0.613], ["Si", 0.8311, 0.6637, 0.6137], ["Si", 0.8293, 0.1669, 0.6163], ["C", 0.1665, 0.6657, 0.6011], ["C", 0.3311, 0.9996, 0.6034], ["C", 0.1637, 0.1633, 0.6023], ["C", 0.3322, 0.4979, 0.6021], ["C", 0.5003, 0.8335, 0.6025], ["C", 0.4977, 0.3326, 0.6011], ["C", 0.6662, 0.6667, 0.6], ["C", 0.8315, 0.9993, 0.6033], ["C", 0.6658, 0.1658, 0.5998], ["C", 0.8327, 0.4986, 0.6002], ["C", 0.9988, 0.8319, 0.6011], ["C", 0.0008, 0.3328, 0.6038], ["Si", 0.1664, 0.6664, 0.5591], ["Si", 0.3326, 1.0, 0.5598], ["Si", 0.166, 0.1658, 0.5596], ["Si", 0.3327, 0.4992, 0.5593], ["Si", 0.5004, 0.8336, 0.5595], ["Si", 0.4992, 0.333, 0.5589], ["Si", 0.6667, 0.6668, 0.5584], ["Si", 0.8328, 0.9997, 0.5598], ["Si", 0.6666, 0.1663, 0.5584], ["Si", 0.8335, 0.4999, 0.5585], ["Si", 1.0, 0.8333, 0.5591], ["Si", 0.0003, 0.3332, 0.56], ["C", 0.1667, 0.5, 0.545], ["C", 0.3333, 0.8333, 0.545], ["C", 0.1667, 1.0, 0.545], ["C", 0.3333, 0.3333, 0.545], ["C", 0.5, 0.6667, 0.545], ["C", 0.5, 0.1667, 0.545], ["C", 0.6667, 0.5, 0.545], ["C", 0.8333, 0.8333, 0.545], ["C", 0.6667, 1.0, 0.545], ["C", 0.8333, 0.3333, 0.545], ["C", 0.0, 0.6667, 0.545], ["C", 0.0, 0.1667, 0.545], ["Si", 0.1667, 0.5, 0.5025], ["Si", 0.3333, 0.8333, 0.5025], ["Si", 0.1667, 1.0, 0.5025], ["Si", 0.3333, 0.3333, 0.5025], ["Si", 0.5, 0.6667, 0.5025], ["Si", 0.5, 0.1667, 0.5025], ["Si", 0.6667, 0.5, 0.5025], ["Si", 0.8333, 0.8333, 0.5025], ["Si", 0.6667, 1.0, 0.5025], ["Si", 0.8333, 0.3333, 0.5025], ["Si", 0.0, 0.6667, 0.5025], ["Si", 0.0, 0.1667, 0.5025], ["C", 0.1667, 0.6667, 0.4883], ["C", 0.3333, 0.0, 0.4883], ["C", 0.1667, 0.1667, 0.4883], ["C", 0.3333, 0.5, 0.4883], ["C", 0.5, 0.8333, 0.4883], ["C", 0.5, 0.3333, 0.4883], ["C", 0.6667, 0.6667, 0.4883], ["C", 0.8333, 0.0, 0.4883], ["C", 0.6667, 0.1667, 0.4883], ["C", 0.8333, 0.5, 0.4883], ["C", 0.0, 0.8333, 0.4883], ["C", 0.0, 0.3333, 0.4883], ["Si", 0.1667, 0.6667, 0.4459], ["Si", 0.3333, 0.0, 0.4459], ["Si", 0.1667, 0.1667, 0.4459], ["Si", 0.3333, 0.5, 0.4459], ["Si", 0.5, 0.8333, 0.4459], ["Si", 0.5, 0.3333, 0.4459], ["Si", 0.6667, 0.6667, 0.4459], ["Si", 0.8333, 0.0, 0.4459], ["Si", 0.6667, 0.1667, 0.4459], ["Si", 0.8333, 0.5, 0.4459], ["Si", 0.0, 0.8333, 0.4459], ["Si", 0.0, 0.3333, 0.4459], ["C", 1.0, 0.5, 0.4319], ["C", 0.1667, 0.8333, 0.4319], ["C", 0.0, 0.0, 0.4319], ["C", 0.1667, 0.3333, 0.4319], ["C", 0.3333, 0.6667, 0.4319], ["C", 0.3333, 0.1667, 0.4319], ["C", 0.5, 0.5, 0.4319], ["C", 0.6667, 0.8333, 0.4319], ["C", 0.5, 1.0, 0.4319], ["C", 0.6667, 0.3333, 0.4319], ["C", 0.8333, 0.6667, 0.4319], ["C", 0.8333, 0.1667, 0.4319], ["Si", 1.0, 0.5, 0.3894], ["Si", 0.1667, 0.8333, 0.3894], ["Si", 0.0, 0.0, 0.3894], ["Si", 0.1667, 0.3333, 0.3894], ["Si", 0.3333, 0.6667, 0.3894], ["Si", 0.3333, 0.1667, 0.3894], ["Si", 0.5, 0.5, 0.3894], ["Si", 0.6667, 0.8333, 0.3894], ["Si", 0.5, 1.0, 0.3894], ["Si", 0.6667, 0.3333, 0.3894], ["Si", 0.8333, 0.6667, 0.3894], ["Si", 0.8333, 0.1667, 0.3894], ["C", 0.1667, 0.6667, 0.3752], ["C", 0.3333, 0.0, 0.3752], ["C", 0.1667, 0.1667, 0.3752], ["C", 0.3333, 0.5, 0.3752], ["C", 0.5, 0.8333, 0.3752], ["C", 0.5, 0.3333, 0.3752], ["C", 0.6667, 0.6667, 0.3752], ["C", 0.8333, 0.0, 0.3752], ["C", 0.6667, 0.1667, 0.3752], ["C", 0.8333, 0.5, 0.3752], ["C", 0.0, 0.8333, 0.3752], ["C", 0.0, 0.3333, 0.3752], ["H", 0.1667, 0.6667, 0.3512], ["H", 0.3333, 0.0, 0.3512], ["H", 0.1667, 0.1667, 0.3512], ["H", 0.3333, 0.5, 0.3512], ["H", 0.5, 0.8333, 0.3512], ["H", 0.5, 0.3333, 0.3512], ["H", 0.6667, 0.6667, 0.3512], ["H", 0.8333, 0.0, 0.3512], ["H", 0.6667, 0.1667, 0.3512], ["H", 0.8333, 0.5, 0.3512], ["H", 0.0, 0.8333, 0.3512], ["H", 0.0, 0.3333, 0.3512], ["Si", 0.0016, 0.4996, 0.9999], ["Si", 0.1667, 0.835, 0.0009], ["Si", 0.9986, 0.0021, 0.0004], ["Si", 0.1669, 0.3331, 0.0013], ["Si", 0.3408, 0.6694, 0.9992], ["Si", 0.3328, 0.1656, 0.0], ["Si", 0.4981, 0.4975, 0.0001], ["Si", 0.6701, 0.8364, 0.9984], ["Si", 0.498, 0.0015, 0.0008], ["Si", 0.6696, 0.3326, 0.9994], ["Si", 0.83, 0.6638, 0.0002], ["Si", 0.8338, 0.1699, 0.0003], ["C", 0.17, 0.6676, 0.0125], ["C", 0.3324, 0.0007, 0.0155], ["C", 0.1667, 0.166, 0.0144], ["C", 0.334, 0.5009, 0.0143], ["C", 0.5037, 0.8366, 0.0134], ["C", 0.5016, 0.3328, 0.0134], ["C", 0.6643, 0.6665, 0.0134], ["C", 0.8331, 0.002, 0.014], ["C", 0.6659, 0.166, 0.0143], ["C", 0.8349, 0.5003, 0.0141], ["C", 0.9979, 0.8329, 0.0134], ["C", 0.0015, 0.3341, 0.0146], ["Si", 0.1674, 0.6665, 0.056], ["Si", 0.3332, 0.0006, 0.0571], ["Si", 0.1666, 0.1661, 0.0567], ["Si", 0.3335, 0.5005, 0.0566], ["Si", 0.5011, 0.834, 0.0562], ["Si", 0.5005, 0.333, 0.0562], ["Si", 0.6657, 0.6666, 0.0562], ["Si", 0.8327, 0.0002, 0.0564], ["Si", 0.6663, 0.1664, 0.0565], ["Si", 0.8334, 0.4998, 0.0564], ["Si", 0.9994, 0.8332, 0.0563], ["Si", 0.0002, 0.3333, 0.0567], ["C", 0.1667, 0.5, 0.0706], ["C", 0.3333, 0.8333, 0.0706], ["C", 0.1667, 1.0, 0.0706], ["C", 0.3333, 0.3333, 0.0706], ["C", 0.5, 0.6667, 0.0706], ["C", 0.5, 0.1667, 0.0706], ["C", 0.6667, 0.5, 0.0706], ["C", 0.8333, 0.8333, 0.0706], ["C", 0.6667, 1.0, 0.0706], ["C", 0.8333, 0.3333, 0.0706], ["C", 0.0, 0.6667, 0.0706], ["C", 0.0, 0.1667, 0.0706], ["Si", 0.1667, 0.5, 0.1131], ["Si", 0.3333, 0.8333, 0.1131], ["Si", 0.1667, 1.0, 0.1131], ["Si", 0.3333, 0.3333, 0.1131], ["Si", 0.5, 0.6667, 0.1131], ["Si", 0.5, 0.1667, 0.1131], ["Si", 0.6667, 0.5, 0.1131], ["Si", 0.8333, 0.8333, 0.1131], ["Si", 0.6667, 1.0, 0.1131], ["Si", 0.8333, 0.3333, 0.1131], ["Si", 0.0, 0.6667, 0.1131], ["Si", 0.0, 0.1667, 0.1131], ["C", 0.1667, 0.6667, 0.1273], ["C", 0.3333, 0.0, 0.1273], ["C", 0.1667, 0.1667, 0.1273], ["C", 0.3333, 0.5, 0.1273], ["C", 0.5, 0.8333, 0.1273], ["C", 0.5, 0.3333, 0.1273], ["C", 0.6667, 0.6667, 0.1273], ["C", 0.8333, 0.0, 0.1273], ["C", 0.6667, 0.1667, 0.1273], ["C", 0.8333, 0.5, 0.1273], ["C", 0.0, 0.8333, 0.1273], ["C", 0.0, 0.3333, 0.1273], ["Si", 0.1667, 0.6667, 0.1697], ["Si", 0.3333, 0.0, 0.1697], ["Si", 0.1667, 0.1667, 0.1697], ["Si", 0.3333, 0.5, 0.1697], ["Si", 0.5, 0.8333, 0.1697], ["Si", 0.5, 0.3333, 0.1697], ["Si", 0.6667, 0.6667, 0.1697], ["Si", 0.8333, 0.0, 0.1697], ["Si", 0.6667, 0.1667, 0.1697], ["Si", 0.8333, 0.5, 0.1697], ["Si", 0.0, 0.8333, 0.1697], ["Si", 0.0, 0.3333, 0.1697], ["C", 1.0, 0.5, 0.1837], ["C", 0.1667, 0.8333, 0.1837], ["C", 0.0, 0.0, 0.1837], ["C", 0.1667, 0.3333, 0.1837], ["C", 0.3333, 0.6667, 0.1837], ["C", 0.3333, 0.1667, 0.1837], ["C", 0.5, 0.5, 0.1837], ["C", 0.6667, 0.8333, 0.1837], ["C", 0.5, 1.0, 0.1837], ["C", 0.6667, 0.3333, 0.1837], ["C", 0.8333, 0.6667, 0.1837], ["C", 0.8333, 0.1667, 0.1837], ["Si", 1.0, 0.5, 0.2262], ["Si", 0.1667, 0.8333, 0.2262], ["Si", 0.0, 0.0, 0.2262], ["Si", 0.1667, 0.3333, 0.2262], ["Si", 0.3333, 0.6667, 0.2262], ["Si", 0.3333, 0.1667, 0.2262], ["Si", 0.5, 0.5, 0.2262], ["Si", 0.6667, 0.8333, 0.2262], ["Si", 0.5, 1.0, 0.2262], ["Si", 0.6667, 0.3333, 0.2262], ["Si", 0.8333, 0.6667, 0.2262], ["Si", 0.8333, 0.1667, 0.2262], ["C", 0.1667, 0.6667, 0.2404], ["C", 0.3333, 0.0, 0.2404], ["C", 0.1667, 0.1667, 0.2404], ["C", 0.3333, 0.5, 0.2404], ["C", 0.5, 0.8333, 0.2404], ["C", 0.5, 0.3333, 0.2404], ["C", 0.6667, 0.6667, 0.2404], ["C", 0.8333, 0.0, 0.2404], ["C", 0.6667, 0.1667, 0.2404], ["C", 0.8333, 0.5, 0.2404], ["C", 0.0, 0.8333, 0.2404], ["C", 0.0, 0.3333, 0.2404], ["H", 0.1667, 0.6667, 0.2644], ["H", 0.3333, 0.0, 0.2644], ["H", 0.1667, 0.1667, 0.2644], ["H", 0.3333, 0.5, 0.2644], ["H", 0.5, 0.8333, 0.2644], ["H", 0.5, 0.3333, 0.2644], ["H", 0.6667, 0.6667, 0.2644], ["H", 0.8333, 0.0, 0.2644], ["H", 0.6667, 0.1667, 0.2644], ["H", 0.8333, 0.5, 0.2644], ["H", 0.0, 0.8333, 0.2644], ["H", 0.0, 0.3333, 0.2644], ["O", 0.1803, 0.3291, 0.9645], ["O", 0.6095, 0.2932, 0.8761], ["Ti", 0.58, 0.1832, 0.841], ["Si", 0.0241, 0.9768, 0.7844], ["O", 0.6521, 0.2271, 0.7586], ["N", 0.4479, 0.2814, 0.7801], ["Ti", 0.4854, 0.5326, 0.723], ["O", 0.9965, 0.8507, 0.7622], ["Ti", 0.93, 0.6704, 0.7428], ["Si", 0.9987, 0.9693, 0.6895], ["Si", 0.3228, 0.7396, 0.7961], ["O", 0.9556, 0.1134, 0.8639], ["Ti", 0.0203, 0.4489, 0.7353], ["O", 0.3669, 0.3749, 0.7008], ["O", 0.5541, 0.8968, 0.9052], ["N", 0.6852, 0.842, 0.9587], ["O", 0.6869, 0.3301, 0.9628], ["O", 0.6477, 0.6132, 0.8181], ["O", 0.9949, 0.4854, 0.9631], ["O", 0.3182, 0.9553, 0.9153], ["O", 0.3683, 0.1823, 0.8381], ["Ti", 0.793, 0.4309, 0.8804], ["O", 0.332, 0.1887, 0.6537], ["O", 0.1539, 0.5138, 0.7054], ["Si", 0.3021, 0.4962, 0.8838], ["Si", 0.4914, 0.1496, 0.7731], ["Si", 0.314, 0.2176, 0.8061], ["O", 0.9863, 0.0094, 0.9637], ["O", 0.3847, 0.0305, 0.7489], ["O", 0.8621, 0.3099, 0.8992], ["O", 0.7563, 0.5508, 0.7631], ["N", 0.5987, 0.9754, 0.7304], ["O", 0.4776, 0.4781, 0.9629], ["Ti", 0.6292, 0.4572, 0.7921], ["Ti", 0.3223, 0.3248, 0.9439], ["Si", 0.0871, 0.2814, 0.7881], ["O", 0.5235, 0.5176, 0.6512], ["O", 0.3336, 0.6666, 0.6516], ["O", 0.719, 0.8326, 0.7609], ["Ti", 0.3043, 0.6733, 0.6909], ["O", 0.6474, 0.2039, 0.6992], ["Si", 0.6598, 0.179, 0.6643], ["N", 0.7305, 0.8472, 0.8639], ["O", 0.6635, 0.7995, 0.6533], ["O", 0.4866, 0.7807, 0.807], ["O", 0.7701, 0.6025, 0.8749], ["O", 0.0246, 0.1204, 0.7727], ["N", 0.8183, 0.6567, 0.6526], ["Ti", 0.7753, 0.6458, 0.924], ["O", 0.8926, 0.838, 0.9177], ["O", 0.8031, 0.1713, 0.653], ["O", 0.2371, 0.8106, 0.8138], ["Ti", 0.6315, 0.644, 0.8628], ["O", 0.1829, 0.3219, 0.6544], ["O", 0.2966, 0.3718, 0.9062], ["O", 0.1911, 0.0426, 0.7994], ["O", 0.1419, 0.1223, 0.698], ["O", 0.8374, 0.1911, 0.9638], ["Ti", 0.6828, 0.8516, 0.7216], ["O", 0.8108, 0.6546, 0.9639], ["Ti", 0.9764, 0.6642, 0.6733], ["O", 0.2314, 0.3083, 0.8071], ["O", 0.4859, 0.0703, 0.8049], ["N", 0.1441, 0.441, 0.8647], ["O", 0.1402, 0.8076, 0.6526], ["Ti", 0.2637, 0.9672, 0.8368], ["Si", 0.257, 0.2531, 0.6765], ["O", 0.12, 0.3954, 0.7617], ["O", 0.9914, 0.5208, 0.652], ["O", 0.5215, 0.0275, 0.6521], ["Ti", 0.3581, 0.8464, 0.8909], ["Ti", 0.1239, 0.585, 0.8427], ["O", 0.9754, 0.2769, 0.8138], ["O", 0.3417, 0.7725, 0.7607], ["O", 0.1832, 0.8574, 0.9645], ["O", 0.6619, 0.3188, 0.6495], ["Si", 0.8525, 0.9377, 0.9402], ["O", 0.8739, 0.259, 0.7303], ["O", 0.5013, 0.557, 0.7665], ["O", 0.1921, 0.7299, 0.8705], ["O", 0.4345, 0.5394, 0.8603], ["O", 0.9958, 0.8228, 0.7015], ["O", 0.377, 0.681, 0.9627], ["O", 0.102, 0.9265, 0.8571], ["O", 0.6725, 0.3526, 0.8184], ["Ti", 0.5145, 0.7332, 0.9332], ["O", 0.7235, 0.1374, 0.8532], ["O", 0.4721, 0.0015, 0.9641], ["O", 0.8387, 0.0437, 0.9162], ["O", 0.8552, 0.9645, 0.7049], ["O", 0.2174, 0.5764, 0.8085], ["Si", 0.3265, 0.998, 0.9503], ["O", 0.9263, 0.4633, 0.8478], ["Ti", 0.7285, 0.0059, 0.8828], ["Ti", 0.9351, 0.9402, 0.8534], ["Si", 0.6678, 0.6544, 0.6664], ["O", 0.3466, 0.6484, 0.9023], ["O", 0.4231, 0.9839, 0.8601], ["Si", 0.4135, 0.9042, 0.736], ["O", 0.9238, 0.5552, 0.71], ["O", 0.0274, 0.5957, 0.7607], ["O", 0.9898, 0.9817, 0.6532], ["O", 0.3166, 0.8368, 0.7059], ["O", 0.5994, 0.6376, 0.9114], ["O", 0.4544, 0.6873, 0.7146], ["O", 0.83, 0.5065, 0.9191], ["Si", 0.6998, 0.1639, 0.7299], ["Ti", 0.5981, 0.7156, 0.7896], ["N", 0.6612, 0.6497, 0.7051], ["Ti", 0.8451, 0.3435, 0.9418], ["Ti", 0.9562, 0.2871, 0.8542], ["N", 0.3283, 0.156, 0.96], ["O", 0.9141, 0.9177, 0.8134]]}, "definitions": "The barrier for holes is the channel's valence edge less the insulator's, and that for electrons is the insulator's conduction edge less the channel's. By our own rule, the glass's valence edge passes over one filled level for every 20 anions, which in oxides usually puts it 0.2 to 0.7 eV under the highest, and with nitrogen can put it further. Its conduction edge passes over up to as many empty levels that are spread over fewer than ten atoms.", "run_times": ["r²SCAN and HSE06 on the channel's crystal (8 atoms): 8 s on 16 vCPUs (Intel Xeon).", "melt, quench and vibrations of the glass with PET-MAD, 6 runs (110 atoms): 905 to 2,408 s each on 4 vCPUs (AMD EPYC, Intel Xeon).", "r²SCAN relaxation of the glass in the DFT code, 6 runs (110 atoms): 207 to 624 s each on 16 vCPUs (AMD EPYC, Intel Xeon).", "levels of the glass in the DFT code, once with HSE06 and twice with dielectric-dependent PBE0, 6 runs (110 atoms): 294 to 1,551 s each on 16 vCPUs (AMD EPYC, Intel Xeon).", "melt and quench of the insulator on the channel with PET-MAD, 10 runs (281 atoms): 583 to 1,686 s each on 16 vCPUs (AMD EPYC, Intel Xeon).", "r²SCAN relaxation of the stack in the DFT code, 10 runs (377 atoms): 145 to 398 s each on 16 vCPUs (AMD EPYC, Intel Xeon)."]}